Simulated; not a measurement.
{"formula": "Sn(SCN)F", "space_group": "Pnma", "property": "Seebeck coefficient against doping and temperature", "of": {"carriers": "holes"}, "method": {"name": "Boltzmann equation at a constant relaxation time, on HSE06's bands with spin–orbit coupling, as our own script fitted them to its levels and r²SCAN's", "program": "The DFT code and BoltzTraP2 26.3.1", "known_error": "In our only tests with gaps over 1 eV in r²SCAN, on three oxides and TiCoSb, whose gaps reach 2.2 eV, it fell short of all 14 measured coefficients, typically by a third. Our checks add no k-points between the lines that a note describes, so a value can occasionally be off by several times what they show, above all where many bands cross near an edge, as in a supercell."}, "notes": ["Each mass is that of one parabolic band with as many holes and the same conductivity or Seebeck coefficient.", "The values without an axis are for grains of all orientations side by side.", "While one sign of carrier conducts, the coefficient depends on how the relaxation time changes with energy, and not on its length. The second set of values has scattering in proportion to the density of states, which in doped crystals missed measurements by more, nearly always falling short, and sometimes had the wrong sign.", "The highest power factor is sought among the dopings of 10¹⁷ to 10²¹ per cm³ that give the coefficient the carriers' own sign, and leave the Fermi level within 0.5 eV of the gap.", "Doping only moves the Fermi level in the static crystal's bands, which is crude at 10²¹ per cm³. Phonon drag and polarons are left out, and whether the crystal can be so doped or so heated isn't calculated.", "The remaining notes are on the crystal's structure and ground state.", "The gap in r²SCAN+rVV10 is typically 20 to 30% too narrow, by our tests."], "structure": {"cell": {"a": 7.601, "b": 4.292, "c": 11.903}, "sites": [["Sn", "4c", 0.1329, 0.25, 0.1013], ["C", "4c", 0.4314, 0.25, 0.8929], ["N", "4c", 0.3145, 0.25, 0.9575], ["S", "4c", 0.0862, 0.25, 0.7002], ["F", "4c", 0.4215, 0.25, 0.5272]], "relaxed_in": "r²SCAN+rVV10", "starting_structure": "a calculated one from the Materials Project"}, "values": {"net_doping_per_cm3": [1e+18, 1e+19, 1e+20, 1e+21], "seebeck_coefficient_microvolt_per_K": {"300 K": [561, 366, 193, 70], "600 K": [678, 480, 287, 117], "900 K": [731, 532, 336, 150]}, "seebeck_coefficient_with_scattering_by_density_of_states_microvolt_per_K": {"300 K": [473, 277, 105, 37], "600 K": [587, 390, 202, 66], "900 K": [654, 456, 263, 96]}, "seebeck_coefficient_by_axis_microvolt_per_K": {"a": {"300 K": [551, 356, 184, 70], "600 K": [674, 476, 285, 120], "900 K": [731, 533, 337, 154]}, "b": {"300 K": [559, 364, 192, 67], "600 K": [673, 475, 282, 110], "900 K": [725, 527, 330, 145]}, "c": {"300 K": [null, 400, 217, null], "600 K": [null, null, null, null], "900 K": [null, null, null, null]}}, "conductivity_over_relaxation_time_1e18_per_ohm_m_s": {"300 K": [0.027, 0.27, 2.7, 22], "600 K": [0.024, 0.24, 2.3, 20], "900 K": [0.02, 0.2, 2.0, 17]}, "conductivity_over_relaxation_time_by_axis_1e18_per_ohm_m_s": {"a": {"300 K": [0.033, 0.33, 3.1, 24], "600 K": [0.027, 0.27, 2.6, 22], "900 K": [0.022, 0.22, 2.2, 19]}, "b": {"300 K": [0.037, 0.37, 3.5, 28], "600 K": [0.031, 0.31, 3.0, 25], "900 K": [0.025, 0.25, 2.5, 21]}, "c": {"300 K": [null, 0.12, 1.4, null], "600 K": [null, null, null, null], "900 K": [null, null, null, null]}}, "fermi_level_below_the_valence_band_top_eV": {"300 K": [-0.1, -0.04, 0.04, 0.17], "600 K": [-0.26, -0.15, -0.02, 0.15], "900 K": [-0.46, -0.28, -0.1, 0.12]}, "conductivity_mass_in_electron_masses": {"300 K": [1.0, 1.0, 1.1, 1.3], "600 K": [1.2, 1.2, 1.2, 1.4], "900 K": [1.4, 1.4, 1.4, 1.6]}, "seebeck_mass_in_electron_masses": {"300 K": [1.7, 1.7, 1.9, 2.4], "600 K": [2.1, 2.1, 2.1, 2.2], "900 K": [2.1, 2.1, 2.1, 2.0]}, "highest_power_factor_over_relaxation_time_1e10_W_per_m_K2_s": {"300 K": 13, "600 K": 29, "900 K": 39}, "doping_at_that_power_factor_per_cm3": {"300 K": 4e+20, "600 K": 6e+20, "900 K": 7e+20}, "seebeck_coefficient_at_that_power_factor_microvolt_per_K": {"300 K": 115, "600 K": 156, "900 K": 174}, "gap_of_these_bands_eV": 3.53}, "ground_state": {"method": "r²SCAN+rVV10", "program": "dft", "energy_above_hull_meV_per_atom": 247, "magnetic_order": "none"}, "notes_on_the_results": {"notes": ["The bands are r²SCAN's, corrected by a fit to HSE06's own levels at 38 k-points. Near the edges the fit misses a point that is left out of it by about 2 meV, on average.", "The bands have a gap of 3.53 eV, against a gap of 2.97 eV in r²SCAN with spin–orbit coupling.", "Within 0.3 eV of their top, the valence bands have maxima at Γ (one valley), at a point near k = (0, 0.38, 0) (2 valleys, 0.06 eV lower) and at the zone-boundary point k = (0, 0.5, 0.5) (one valley, 0.14 eV lower). Here k is in the reciprocal axes of the conventional cell. Valleys with a barrier of under 15 meV between them count as one. Where two bands cross, the interpolation can make the crossing look like a valley.", "The sums count the calculated bands' states within 1.2 eV of the band edges, with BoltzTraP2's limit on the Fermi function's argument (fd._FD_XMAX) set to 60. For the second set, our script finds the mean squared velocity at each energy in bins of 0.005 meV, on up to eight randomly shifted k-meshes.", "BoltzTraP2 interpolated the bands from 447 k-points that symmetry leaves distinct, and misses further points near the edges by about 2 meV. The crystal's lattice planes lie up to 11.9 Å apart, so each k-point near a band edge was put on a line of 12 across the zone, at right angles to those planes. As a check, the sums were repeated with lines of half as many, and with a Fourier series that is smoother from one line to the next, each time with other random shifts. That changes the given tables of Seebeck coefficients and conductivities by 5% or less, with a coefficient's size taken as at least 86 μV/K and at most 500. Any that it changes by over 5%, or doesn't give, is null, as is an axis's coefficient wherever its conductivity is. So is any mass or power factor that rests on one, or itself changes by over 10%, or whose best doping isn't settled."]}, "run_times": {"this_property": ["r²SCAN single point, 2 runs (20 atoms): 13 s (30 k-points) and 24 s (120 k-points) on 4 vCPUs (AMD EPYC).", "r²SCAN single point with band energies, 2 runs (20 atoms, 30 k-points): 9 s (bands at 27 k-points) and 11 s (bands at 67 k-points) on 16 vCPUs (AMD EPYC).", "r²SCAN single point with band energies (20 atoms, 30 k-points, bands at 10 k-points): 15 s on 4 vCPUs (AMD EPYC).", "r²SCAN+SOC single point with band energies, 7 runs (20 atoms, 30 k-points): from 11 s (bands at 4 k-points) to 46 s (bands at 87 k-points) on 16 vCPUs (AMD EPYC), summing to 3.3 min.", "Gaussian-process model of a hybrid's correction to the bands, 3 runs: 1 s each on 4 vCPUs (Intel Xeon), summing to 3 s.", "HSE06+SOC single point with band energies, 3 runs (20 atoms, 18 k-points, light settings): from 68 s (bands at 9 k-points) to 73 s (bands at 12 k-points) on 32 vCPUs (AMD EPYC), summing to 3.5 min.", "r²SCAN+SOC single point with band energies, 3 runs (20 atoms, 30 k-points, bands at 69 k-points): 81 to 92 s each on 16 vCPUs (Intel Xeon), summing to 4.3 min.", "BoltzTraP2, band interpolation and Boltzmann transport, 3 runs (20 atoms, 12 bands): from 13 s (447 irreducible k-points) to 15 s (330 irreducible k-points) on 4 vCPUs (AMD EPYC), summing to 42 s.", "BoltzTraP2, band interpolation and search for valleys (20 atoms, 12 bands, 246 irreducible k-points): 4 s on 4 vCPUs (AMD EPYC).", "Together these used 4.1 vCPU-hours."]}}